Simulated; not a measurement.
{"formula": "Si3N4", "space_group": "P6_3/m", "property": "point defect", "of": {"defect": "Br on N's site", "site": ["N", "2c", "1/3", "2/3", 0.25]}, "method": {"name": "DD-RSH-CAM supercell at one k-point, with the atoms relaxed from where r²SCAN left them after a search in PBEsol, and corrected for its size, with r²SCAN's changes of energy in a larger supercell of 168 atoms", "program": "VASP 6.6.1, with our DFT code for the band gap and the permittivities, and pydefect 0.10.1 for the correction", "known_error": "This sort of defect wasn't checked systematically, but donors' levels deeper than 0.1 eV were 0.4 eV from measured ones on average, and anion vacancies' 0.2 eV; those tests had no larger supercell and no relaxation in the hybrid. This method failed a later check on impurities of many sorts, though it would have passed without the cases in Ge. It missed 6 of 24 measured levels, and we allowed at most a fifth. With each missed one put at a band edge, it was off by 19% of the gap on average, and a guess of mid-gap by 28%. That leaves out 82 more, which it hadn't settled or hadn't been run for. Of the 17 in hosts other than Ge it missed 3, and was off by 14%, against that guess's 25%."}, "notes": ["Only the nearest neighbours are listed, so longer bonds may be left out. An element's sites are numbered in the order in which the structure lists them.", "The remaining notes are on the crystal's structure and ground state.", "The gap in r²SCAN is typically 20 to 30% too narrow, by our tests."], "caution": "Some of these results are doubtful; see the notes after them.", "values": {"host_band_gap_eV": 6.92, "stable_charges": [2, 1, 0], "further_charges_may_be_stable": true, "transition_levels": [{"charges": "+2/+1", "above_valence_band_eV": 3.19, "below_conduction_band_eV": 3.73}, {"charges": "+1/0", "above_valence_band_eV": 3.83, "below_conduction_band_eV": 3.08}], "capture_of_a_carrier": {"charge_before": 2, "captures": "electron", "zero_phonon_line_eV": 3.73, "relaxation_energy_eV": 2.55, "mean_phonon_energy_meV": 26, "huang_rhys_factor": 96.4, "classical_barrier_to_nonradiative_capture_eV": 0.14, "emission_peak_if_radiative_eV": 1.19, "emission_width_at_300_K_eV": 0.89}}, "structure": {"cell": {"a": 7.606, "c": 2.906}, "sites": [["Si", "6h", 0.1755, 0.4061, 0.25], ["N", "2c", "1/3", "2/3", 0.25], ["N", "6h", 0.3303, 0.2991, 0.25]], "relaxed_in": "r²SCAN", "starting_structure": "a measured one from the Crystallography Open Database"}, "ground_state": {"method": "r²SCAN", "program": "our DFT code", "energy_above_hull_meV_per_atom": 0, "magnetic_order": "none"}, "notes_on_the_results": {"notes": ["Charges from +2 to 0 were calculated, in a supercell of 84 atoms whose images lie 9.6 Å apart. There, at one mean-value k-point, away from Γ, VASP relaxed 39 defect structures with PBEsol, and then, with r²SCAN, the best at each charge that the defect held. A relaxation stops, often at its first step in the second functional, once it is predicted to gain under 4 meV more in the first or 8 meV in the second, and that gain is counted. One that runs out of steps may have up to 50 meV left. The size correction (after Kumagai and Oba) uses a static permittivity of 7.7. Each of two sites of N had its own search through the charges. The numbers here are for the site N1, on which the defect costs least in r²SCAN, to within 0.05 eV, at a charge of 0.", "VASP then relaxed the perfect cell and three of the defect's structures in DD-RSH-CAM, on the same lattice. The perfect cell's atoms moved by up to 0.01 Å, which gained 0.00 eV, and the defect's structures were given the same moves beforehand. The valence-band top is the perfect cell's highest level, moved by r²SCAN's step from its k-point to the true top. The gap of 6.92 eV is DD-RSH-CAM's by our DFT code on r²SCAN's structure, plus the 0.01 eV by which relaxing widened it at the cell's k-point. DD-RSH-CAM's share of exact exchange falls from 100% at short range to 25% at long range, which is the inverse of the crystal's electronic permittivity, and is half way between at 0.3 Å.", "With r²SCAN, VASP also relaxed the states that are stable or nearly so in a larger supercell, of 168 atoms whose images lie 13.2 Å apart, and corrected them likewise. That changed their energies by +0.06 eV at +2, +0.06 eV at +1 and +0.05 eV at 0. DD-RSH-CAM wasn't run in that cell, and its energies at those charges are given the same changes.", "As the Fermi level rises through the gap, the defect's charge goes from +2 to +1, then 0. (+2/+1) lies 3.19 eV above the valence-band top and 3.73 eV below the conduction-band bottom. (+1/0) lies 3.83 eV above the valence-band top and 3.08 eV below the conduction-band bottom. No negative state was found to be stable in the gap.", "Counting from the valence-band top, the study from r²SCAN's energies, in HSE06's gap of 5.8 eV, has (+2/+1) at 2.39 eV; (+1/0) at 3.15 eV. That puts (+2/+1) 3.38 eV and (+1/0) 2.62 eV below HSE06's conduction-band bottom.", "At a charge of +2, it has 3 Si at 2.30 Å, where N had 3 Si at 1.73 Å. At a charge of +1, with one unpaired electron and 54% of the atoms' spin on one Si, it has 2 Si at 2.23 Å, where N had 3 Si at 1.73 Å (of which 1 Si is now 2.89 Å away), and one Si atom has moved 1.3 Å away from the defect's site. At a charge of 0, it has 2 Si at 2.23 Å and 1 N at 2.71 Å, where N had 3 Si at 1.73 Å and 1 N at 2.79 Å (of which 1 Si is now 3.11 Å away), and one Si atom has moved 1.6 Å away from the defect's site.", "The defect's own relaxation in DD-RSH-CAM gained 0.01 eV at +2, 0.02 eV at +1 and 0.01 eV at 0.", "At a charge of +2 the defect can capture an electron from the conduction-band bottom, which frees 3.73 eV. The atoms then move, by 4.4 amu^½ Å in mass-weighted distance, and give 2.55 eV to phonons, so the emission peaks at 1.19 eV. Of that relaxation, 0.24 eV is the correction for the cell's size, mostly for the ions' polarisation beyond it. The motion and its forces are only those within the cell. By the forces that set off that motion, the phonons' mean energy is 26 meV, and so the Huang–Rhys factor is 96. That makes the band 0.61 eV wide at half its height in the cold, and 0.89 eV at 300 K. The two states' parabolas cross 0.14 eV up, which is the classical barrier to capture without light. Any error in DD-RSH-CAM's gap passes into these energies. Stiff modes rule the phonons' mean energy, so the Huang–Rhys factor is a lower bound. This hybrid's light wasn't checked against measurement.", "No run was made at a negative charge, since the search stops where PBEsol shows no level of the defect's own for more electrons, so such a state isn't ruled out.", "The levels on the other site are only for information, and are from r²SCAN's energies in the first supercell, counted from HSE06's valence-band top. On N2 it costs 0.35 eV more in mid-gap, and has (+2/0) at 2.77 eV; (0/−1) at 3.16 eV; (−1/−2) at 3.80 eV; (−2/−3) at 5.23 eV; (−3/−4) at 5.67 eV.", "The functionals r²SCAN, HSE06 and DD-RSH-CAM agree that this defect can turn positive (a donor level), and that it is stable at a charge of +2, +1 and 0. A level counts here however deep it is, and needn't dope the crystal. Further charges may be stable in each. Of the levels that can be compared, (+2/+1) differs most: r²SCAN, HSE06 and DD-RSH-CAM put it 41%, 42% and 46% of the way up their gaps, and differ by 5% of the gap. These results aren't independent: each hybrid starts from r²SCAN's structures and spins and tries no other charge, and r²SCAN takes HSE06's band edges."]}, "run_times": {"this_property": ["Our DFT code, r²SCAN DFPT permittivity and Born charges with their ground state (14 atoms, 72 k-points, further k-points of its own for the field's response): 6 s on 16 vCPUs (Intel Xeon).", "Our DFT code, RPA@r²SCAN dielectric matrix at one q-point with its ground state (14 atoms, 3 k-points, 1,307 empty bands, 150 eV screening cutoff): 10 s on 16 vCPUs (AMD EPYC).", "Our DFT code, DD-RSH-CAM single point (14 atoms, 63 k-points): 14 s on 16 vCPUs (AMD EPYC).", "Our DFT code, DD-RSH-CAM's screened stand-in single point with band energies (14 atoms, 63 k-points, bands at 6 k-points): 41 s on 16 vCPUs (AMD EPYC).", "Our DFT code, r²SCAN single point (14 atoms, 72 k-points): 5 s on 4 vCPUs (AMD EPYC).", "Our DFT code, HSE06 single point with band energies (14 atoms, 63 k-points, bands at 6 k-points): 34 s on 16 vCPUs (AMD EPYC).", "Our DFT code, r²SCAN single point with band energies (14 atoms, 160 k-points, bands at 4 k-points): 6 s on 4 vCPUs (AMD EPYC).", "Our DFT code, r²SCAN DFPT Γ-point phonons, permittivity and Born charges with their ground state (14 atoms, 72 k-points, further k-points of its own for the field's response): 18 s on 16 vCPUs (AMD EPYC).", "pydefect, finite-size charge corrections, 44 runs: 2 to 4 s each on 4 vCPUs (AMD EPYC), summing to 2.0 min.", "Its runs, timed or not, include those on the perfect crystal, and the semilocal search for the defect's structures."]}}